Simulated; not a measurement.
{"formula": "La7Sn", "space_group": "Fm-3m", "property": "Mössbauer parameters", "of": {"nucleus": "119Sn"}, "method": {"name": "r²SCAN", "program": "dft", "known_error": "In our tests its isomer shifts missed 27 measured ones by 0.12 mm/s on average, and its splittings were typically a quarter off, and too large for tin(II)."}, "notes": ["The parameters are for atoms at rest. Velocities are for the γ ray of 23.87 keV.", "The isomer shift is against CaSnO₃ or SnO₂, from the density at the nucleus by a straight line that is fitted to the measured shifts of 27 sites. How well it ranks similar crystals hasn't been tested.", "The values leave out spin–orbit coupling."], "structure": {"cell": {"a": 10.271}, "sites": [["La", "4a", 0, 0, 0], ["La", "24d", 0, 0.25, 0.25], ["Sn", "4b", 0.5, 0.5, 0.5]], "relaxed_in": "r²SCAN", "starting_structure": "a calculated one from the Alexandria database"}, "values": {"sites": {"Sn": {"isomer_shift_mm_per_s": 1.81, "quadrupole_splitting_mm_per_s": 0}}}, "ground_state": {"method": "r²SCAN", "program": "dft", "energy_above_hull_meV_per_atom": 56, "magnetic_order": "none"}, "notes_on_the_results": {"notes": ["By Löwdin's projections, Sn's valence shell holds 1.40 s and 3.07 p electrons. These counts move charge from anions to cations, so they compare only between sites with like neighbours, and to about 0.03 electron. In a few test crystals an s electron was worth about +3.6 mm/s of shift, and a p electron −0.4."]}, "run_times": {"this_property": ["r²SCAN single point with electric field gradients, 2 runs (8 atoms): 15 s (9×9×9 k-mesh) and 23 s (12×12×12 k-mesh) on 4 vCPUs (AMD EPYC).", "r²SCAN single point (8 atoms, 7×7×7 k-mesh): 11 s on 4 vCPUs (AMD EPYC).", "Together these used 3.3 vCPU-minutes."]}}